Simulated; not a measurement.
{"formula": "Sr2InSbO6", "space_group": "P2_1/c", "property": "orbital make-up of the electronic states", "method": {"name": "r²SCAN, with Löwdin's projections of the states", "program": "our DFT code", "known_error": "In our tests on 61 crystals, our DFT code and VASP agreed within 0.05 eV on a centre and 1 point on a share nine times in ten, but another choice of orbitals often changes a share by 10 to 60% of itself, and typically moves a centre by 0.1 eV, or by 0.3 for an early metal's d and 0.7 for a metal's p."}, "notes": ["Our DFT code projects the states on free atoms' orbitals, made orthogonal by Löwdin's method, and our own script averages over energy, so counts and shares are approximate.", "A shell's centre is the mean energy of the middle 80% of its filled states, over all its element's atoms, and its marks are the means around their 10% and 90% points. Its count includes its share of the bonds, so a formally empty shell has one too.", "What a shell has below the lowest energy that is counted, as in the 2s bands of N, O and F, is left out, so its count can be short.", "Energies are from the valence-band top, and states are counted down to −12 eV, or −17 for In 5s and Sb 5s. A shell may have gaps between its marks, so its centre is a mean and needn't be a level. Weight in a distant band can pull a mark far out, and the centre too.", "The shares of the highest filled and the lowest empty state are means over any states that are degenerate with them. Those within 0.3 eV can differ, since a flatter band nearby can outweigh that state.", "The rest of the states lies in shells that aren't named, such as most elements' outer s, or in no orbital, as between the atoms. Most metals' empty p shells aren't projected on, so their neighbours' counts and shares take in part of that weight.", "The empty d shell of Sr is projected on for the shares, and not for the counts.", "The d shell of Sr is wide enough to take in part of the neighbours' states, so its weight in the filled states can be too high.", "These states are calculated without spin–orbit coupling, which would split In 5p and Sb 5p.", "The remaining notes are on the crystal's structure and ground state.", "The gap in r²SCAN is typically 20 to 30% too narrow, by our tests."], "caution": "The crystal's structure or ground state is in some doubt; see the notes after the results.", "structure": {"cell": {"a": 5.736, "b": 5.754, "c": 9.925, "beta": 125.2}, "sites": [["Sr", "4e", 0.2563, 0.0298, 0.75], ["In", "2a", 0, 0, 0], ["Sb", "2d", 0.5, 0, 0.5], ["O", "4e", 0.1901, 0.016, 0.2604], ["O", "4e", 0.2628, 0.7064, 0.0362], ["O", "4e", 0.3338, 0.2258, 0.038]], "relaxed_in": "r²SCAN", "starting_structure": "a calculated one from the Materials Project"}, "values": {"filled_shells": {"In 5s": {"electrons_per_atom": 0.5, "centre_eV": -5.27, "lower_mark_eV": -8.0, "upper_mark_eV": -2.3}, "In 5p": {"electrons_per_atom": 0.7, "centre_eV": -3.16, "lower_mark_eV": -5.5, "upper_mark_eV": -1.4}, "Sb 5s": {"electrons_per_atom": 0.7, "centre_eV": -7.49, "lower_mark_eV": -9.5, "upper_mark_eV": -6.0}, "Sb 5p": {"electrons_per_atom": 1.1, "centre_eV": -4.12, "lower_mark_eV": -5.4, "upper_mark_eV": -2.4}, "O 2p": {"electrons_per_atom": 5.1, "centre_eV": -1.63, "lower_mark_eV": -4.6, "upper_mark_eV": -0.4}}, "shares_within_0.3_eV_of_the_valence_band_top_percent": {"O 2p": 95, "Sr 4d": 2, "the rest": 2}, "shares_within_0.3_eV_of_the_conduction_band_bottom_percent": {"In 5s": 24, "O 2p": 23, "Sb 5s": 20, "In 5p": 1, "the rest": 32}, "shares_of_the_highest_filled_state_percent": {"O 2p": 96, "Sr 4d": 2, "the rest": 2}, "shares_of_the_lowest_empty_state_percent": {"In 5s": 23, "O 2p": 22, "Sb 5s": 19, "the rest": 35}}, "ground_state": {"method": "r²SCAN", "program": "our DFT code", "energy_above_hull_meV_per_atom": 0, "magnetic_order": "none"}, "notes_on_the_results": {"notes": ["The remaining notes are on the crystal's structure and ground state.", "Learned potentials relaxed some other structures of this formula and put them higher, and DFT didn't calculate them, so one may still be lower."]}, "run_times": {"this_property": ["Our DFT code, r²SCAN single point with density of states, 2 runs (20 atoms, 75 k-points, 700-point k-mesh for the density of states): 37 to 40 s each on 16 vCPUs (AMD EPYC).", "Of these, the runs added for the analysis of the shells (methods run: r²SCAN) used 9.9 vCPU-minutes.", "Of these, the runs added for the analysis of the band edges (methods run: r²SCAN) used 11 vCPU-minutes.", "A calculation may also rest on runs that weren't added for it."]}}